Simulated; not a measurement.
{"formula": "EuYAuTe3", "space_group": "Cmcm", "property": "effective masses", "method": {"name": "r²SCAN+rVV10 without spin–orbit coupling or phonons, as the bare bands' conductivity masses, averaged over each edge's carriers at 300 K", "program": "The DFT code and BoltzTraP2 26.3.1", "known_error": "We have no test on magnets or on bands as narrow as its holes', whose masses depend strongly on the functional, and whose real carriers often hop as small polarons."}, "notes": ["A carrier's mass is the harmonic mean over directions.", "The distance to the next band is the least at one k-point, among the states within 0.1 eV of the edge.", "A density-of-states mass is that of one band with both spins which would hold as many carriers.", "The moments are held in their order, which a real crystal may have lost at 300 K. Another order, even of nearly the same energy, can halve or double a heavy mass.", "r²SCAN+rVV10 puts europium's filled 4f states too high, so the holes here may be theirs where a real crystal's aren't.", "Coordinates of k are in the reciprocal axes of the conventional cell.", "The remaining notes are on the crystal's structure and ground state.", "r²SCAN can make the volume of a compound of divalent Eu 5% too small.", "r²SCAN puts europium's filled 4f states too high, so the real gap may be much wider than r²SCAN's.", "The ground state's two gaps alone don't show whether spin–orbit coupling has inverted the bands.", "With spin–orbit coupling a gap in r²SCAN+rVV10 is usually too narrow, unless the bands are inverted, so it needn't be nearer the real one than the gap without.", "r²SCAN+rVV10 can choose the wrong magnetic order, or give one to a crystal that really has none."], "caution": "Some of these results are doubtful; see the notes after them.", "values": {"electron_mass_mₑ": 0.55, "electron_masses_by_direction_mₑ": {"along a": 0.34, "along b": 0.74, "along c": 0.88}, "electron_density_of_states_mass_mₑ": 0.55, "effective_density_of_conduction_states_at_300_K_per_cm3": 1e+19, "conduction_bottom_at": "near k = (0, 0.65, 0)", "distance_to_the_next_conduction_band_of_its_spin_eV": 0.08, "distance_to_the_conduction_bottom_of_the_other_spin_eV": 0.14, "hole_mass_mₑ": 6.8, "hole_masses_by_direction_mₑ": {"along a": 2.8, "along c": 17, "along b": 33}, "hole_density_of_states_mass_mₑ": 4.4, "effective_density_of_valence_states_at_300_K_per_cm3": 2.3e+20, "valence_top_at": "near k = (0, 0.65, 0)", "distance_to_the_next_valence_band_of_its_spin_eV": 0.0, "distance_to_the_valence_top_of_the_other_spin_eV": 0.49}, "structure": {"cell": {"a": 4.321, "b": 14.478, "c": 11.292}, "sites": [["Eu", "4c", 0, 0.2342, 0.25], ["Y", "4a", 0, 0, 0], ["Au", "4c", 0, 0.5323, 0.25], ["Te", "4c", 0, 0.9085, 0.25], ["Te", "8f", 0, 0.3536, 0.5559]], "relaxed_in": "r²SCAN+rVV10", "starting_structure": "a calculated one from the Alexandria database"}, "ground_state": {"method": "r²SCAN+rVV10", "program": "dft", "energy_above_hull_meV_per_atom": 14, "magnetic_order": "ferromagnetic", "kind_of_order_is_decided_in_this_method": false}, "notes_on_the_results": {"notes": ["Spin–orbit coupling, which is left out, takes much of r²SCAN+rVV10's gap, so the real masses may be far from these, and even several times lighter.", "HSE06 puts the valence top at Γ, so the holes' masses may differ from these.", "The gap of these bands, 0.23 eV, is well under HSE06's, 1.01, so their edges may be other states than the real ones, or have other shapes.", "The remaining notes are on the crystal's structure and ground state.", "The magnetic order is undecided, since the lowest states are too close to rank with confidence.", "The gap depends on the order: in r²SCAN+rVV10 and on the same k-points, another state, with opposed spins and no net moment, has a gap that is 0.13 eV wider."]}, "run_times": {"this_property": ["r²SCAN+rVV10 single point with band energies, 6 runs (12 atoms, 120 k-points, spin-polarised): from 20 s (bands at 12 k-points) to 2.0 min (bands at 320 k-points) on 16 vCPUs (Intel Xeon), summing to 6.1 min.", "BoltzTraP2, band interpolation and Boltzmann transport (12 atoms, 19 bands, 287 irreducible k-points): 23 s on 4 vCPUs (Intel Xeon).", "Together these used 99 vCPU-minutes."]}}